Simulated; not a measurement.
{"formula": "Sr3MgIn2", "space_group": "P4/mmm", "property": "optical response and colour of a metal", "method": {"name": "r²SCAN", "program": "dft", "known_error": "In our tests on 21 metals, its reflectance near 633 nm missed the measured one by 4 percentage points in the median, but by 19 to 28 in copper, TiN and AuAl₂, and in an earlier test by 38 in VN."}, "notes": ["The spectrum is that of independent particles, without local fields or spin–orbit coupling. The free electrons' damping isn't calculated, but taken as 0.1 eV. The transitions between bands are smeared by 0.1 eV, and their lifetimes, which would smooth peaks and dips, are left out.", "A reflectance is a flat surface's at normal incidence, and the colour is that of its mirror reflection in daylight. They and ε are means over polarisations. The film is free-standing and has that mean ε, and the sunlight is AM1.5G. The sphere is far smaller than the wavelength, and a value for a range is a mean over photon energy.", "The lowest plasmon is taken as the first energy at which ε₁ rises through zero with an ε₂ under 2, or under 5 if that zero is sharp. The strongest peak of energy loss can lie far higher. Over 8 eV ε₁ often grazes zero, so the plasmon can be many eV wide, and another zero could have counted. Its energy hasn't been tested against measurement."], "structure": {"cell": {"a": 4.098, "c": 12.324}, "sites": [["Sr", "1a", 0, 0, 0], ["Sr", "2g", 0, 0, 0.3222], ["Mg", "1d", 0.5, 0.5, 0.5], ["In", "2h", 0.5, 0.5, 0.1636]], "relaxed_in": "r²SCAN", "starting_structure": "a calculated one from the Alexandria database"}, "values": {"unscreened_plasma_energy_of_free_electrons_eV": 4.65, "least_unscreened_plasma_energy_over_polarisations_eV": 4.39, "polarisation_of_plasmon_and_onset": "none, as they are those of the mean ε", "lowest_plasmon_eV": 9.8, "interband_onset_eV": null, "reflectance_percent": {"450 nm": 57, "550 nm": 62, "633 nm": 63, "650 nm": 62}, "permittivity_at_633_nm": {"ε1": -8.0, "ε2": 12}, "interband_ε2": {"0.5 eV": 48, "0.75 eV": 34, "1 eV": 18, "1.25 eV": 15, "1.5 eV": 15, "2 eV": 11, "3 eV": 5.3, "5 eV": 3.0}, "plasmonic_quality_−ε1/ε2_at_633_nm": 0.67, "colour_CIELAB": {"L*": 83, "a*": -1, "b*": 4, "C*": 4}, "sunlight_absorbed_by_an_opaque_piece_percent": 34, "daylight_through_a_10_nm_film_percent": 39, "width_of_hyperbolic_range_eV": 0.0, "absorption_of_a_small_sphere_in_water_um2_per_um3": {"400 to 700 nm": 32, "700 to 1350 nm": 7.0}, "mean_interband_ε2_from_800_to_2500_nm": 25}, "ground_state": {"method": "r²SCAN", "program": "dft", "energy_above_hull_meV_per_atom": 46, "magnetic_order": "none"}, "notes_on_the_results": {"notes": ["The free electrons' plasma energy is 4.65 eV (4.8 across c and 4.4 along c). With the transitions between bands, the lowest plasmon lies at 9.80 eV, where the mean ε₁ rises through zero and ε₂, with the free electrons' part, is 0.29.", "The mean ε₂ of the transitions between bands is already over 1 at 0.3 eV, the lowest energy that is looked at, so no onset is given. A clear window, in which it stays under 1 just above the plasmon, is looked for only where the plasmon lies under 5 eV.", "Between 0.5 and 5 eV, a small sphere of it in water absorbs with its most prominent peak at 3.92 eV, where its cross-section for each volume is 107 μm² per μm³ and ε is −2.4 + 2.6i for the polarisation that absorbs most. By 5 eV that cross-section has risen further, to 134. The sphere's plasmon needs ε₁ near −3.5 and a small ε₂."]}, "run_times": {"this_property": ["r²SCAN single point with independent-particle optics (6 atoms, 288 k-points, 107 bands, k·p interpolation between the k-points): 63 s on 4 vCPUs (AMD EPYC)."]}}